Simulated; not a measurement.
{"formula": "V5Ni4P4", "space_group": "I4/m", "property": "relaxed structure and formation energy", "method": {"name": "r²SCAN", "program": "dft", "known_error": "On compounds other than oxides and halides in our tests, it missed measured formation enthalpies by 0.06 eV per atom and volumes by 1.6% on average. Its competing phases and elements may have used any of our builds. Put on one zero, their energies agreed within 0.13 meV per atom in nine of ten, but about one magnetic run in fifty ended in another state."}, "notes": ["A learned potential took the relaxation's first steps, and DFT finished it. No distortion of lower symmetry was looked for, except any that an order of spins or orbitals brings, so the crystal may be unstable against one.", "The hull is built from a list of measured and predicted phases of these elements, in the same method. Most of those were relaxed by a learned potential and then loosely by DFT, which in a few left the potential's cell as it was.", "In our tests the cohesive energies of 22 transition metals missed by 0.4 eV per atom on average, and a compound carries its elements' errors in proportion.", "The states at the Fermi level are averaged over about 0.1 eV.", "A label such as V1 counts that element's sites, in the structure's order.", "The formation energy is relative to bcc V, ferromagnetic fcc Ni and black P (measured enthalpies usually start from red P or else from white P, which lies higher).", "Our list of phases has no other structure of this formula, so none was compared."], "values": {"formation_energy_eV_per_atom": -0.809, "energy_above_hull_meV_per_atom": 0, "cohesive_energy_eV_per_atom": 5.08, "band_gap_eV": 0.0, "states_at_fermi_level_per_eV_per_atom": 0.58, "unenhanced_sommerfeld_coefficient_mJ_per_K2_per_mol_of_atoms": 1.37, "density_g_per_cm3": 6.74, "volume_Å3_per_atom": 11.63, "magnetic_order": "none", "dimensions_of_bonding": 3, "is_polar": false, "nearest_neighbours_Å": {"Ni–P": 2.16, "V–P": 2.4}, "neighbours": {"V1": "4 P at 2.43 Å and 8 V at 2.74 Å", "V2": "5 P (2 at 2.40, 2 at 2.50 and 1 at 2.63 Å), 4 Ni (1 at 2.68, 2 at 2.69 and 1 at 2.75 Å) and 6 V (2 at 2.74, 2 at 3.05 and 2 at 3.12 Å)", "Ni": "3 P (2 at 2.16 and 1 at 2.23 Å), 5 Ni (4 at 2.54 and 1 at 2.68 Å) and 4 V (1 at 2.68, 2 at 2.69 and 1 at 2.75 Å)", "P": "3 Ni (2 at 2.16 and 1 at 2.23 Å) and 6 V at 2.40 to 2.63 Å"}, "lowest_mixture_of_other_formulas": [{"formula": "VNiP", "space_group": "Pnma", "share_of_atoms": 0.824, "formation_energy_eV_per_atom": -0.829, "structure_is_from": "the Materials Project"}, {"formula": "V3P", "space_group": "P4_2/n", "share_of_atoms": 0.132, "formation_energy_eV_per_atom": -0.735, "structure_is_from": "the Materials Project"}, {"formula": "VNi3", "space_group": "I4/mmm", "share_of_atoms": 0.044, "formation_energy_eV_per_atom": -0.223, "structure_is_from": "the Materials Project"}], "energy_above_that_mixture_meV_per_atom": -19}, "structure": {"cell": {"a": 9.447, "c": 3.388}, "sites": [["V", "2a", 0, 0, 0], ["V", "8h", 0.3092, 0.3753, 0], ["Ni", "8h", 0.1107, 0.5885, 0], ["P", "8h", 0.0606, 0.2498, 0]], "relaxed_in": "r²SCAN", "before_relaxation": {"source": "a guess, made by putting other elements into another crystal's structure, and relaxing or resizing it with learned potentials", "space_group": "I4/m", "cell": {"a": 9.467, "c": 3.375}, "sites": [["V", "2a", 0, 0, 0], ["V", "8h", 0.3092, 0.3739, 0], ["Ni", "8h", 0.1109, 0.5887, 0], ["P", "8h", 0.0595, 0.2501, 0]]}}, "notes_on_the_results": {"notes": ["Through its 4 P, V1 shares edges with 8 V, and corners with 4 V (V–P–V 130°) and 12 Ni. Through its 5 P, V2 shares edges with 8 V and 4 Ni, and corners with 9 V (V–P–V 130 to 137°) and 7 Ni. Through its 3 P, Ni shares edges with 4 V, and corners with 10 V and 6 Ni (Ni–P–Ni 71 to 103°).", "The relaxed crystal is itself among the listed phases, one built by analogy with a form of Ta₅Ni₄P₄.", "No lower state came from starting with parallel or opposed spins."]}, "run_times": {"relaxation_and_ground_state": ["The learned potential PET-OMat, first guess at the structure, which DFT may not use (13 atoms): 8 s on 4 vCPUs (AMD EPYC).", "r²SCAN single point, 3 runs (13 atoms): from 11 s (324 k-points, light settings) to 23 s (81 k-points, spin-polarised) on 4 vCPUs (AMD EPYC), summing to 45 s.", "r²SCAN single point, 9 runs: from 8 s (13 atoms, 324 k-points, spin-polarised, light settings) to 53 s (26 atoms, 192 k-points, spin-polarised, light settings) on 16 vCPUs (AMD EPYC), summing to 2.9 min.", "r²SCAN relaxation (13 atoms, 324 k-points, 5 steps): 9 s on 16 vCPUs (AMD EPYC).", "r²SCAN single point with band energies (13 atoms, 324 k-points, bands at 201 k-points): 12 s on 16 vCPUs (AMD EPYC).", "Together these used 55 vCPU-minutes."]}}